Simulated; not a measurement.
{"formula": "Ca3Pd4Si4", "space_group": "Immm", "property": "relaxed structure and formation energy", "method": {"name": "r²SCAN", "program": "dft", "known_error": "On alloys and other crystals with few anions or none in our tests, it missed measured formation enthalpies by 0.05 eV per atom and volumes by 1.5% on average. Its competing phases and elements may have used one too. Put on one zero, their energies agreed within 0.13 meV per atom in nine of ten, but about one magnetic run in fifty ended in another state."}, "notes": ["A learned potential took the relaxation's first steps, and DFT finished it. No distortion of lower symmetry was looked for, except any that an order of spins or orbitals brings, so the crystal may be unstable against one.", "The hull is built from a list of measured and predicted phases of these elements, in the same method. Most of those were relaxed by a learned potential and then loosely by DFT, which in a few left the potential's cell as it was.", "In our tests the cohesive energies of 22 transition metals missed by 0.4 eV per atom on average, and a compound carries its elements' errors in proportion.", "The states at the Fermi level are averaged over about 0.1 eV.", "A label such as Ca1 counts that element's sites, in the structure's order.", "Our list of phases has no other structure of this formula, so none was compared."], "structure": {"cell": {"a": 4.171, "b": 4.238, "c": 24.012}, "sites": [["Ca", "2a", 0, 0, 0], ["Ca", "4j", 0.5, 0, 0.1448], ["Pd", "4i", 0, 0, 0.248], ["Pd", "4j", 0.5, 0, 0.4014], ["Si", "4i", 0, 0, 0.4519], ["Si", "4j", 0.5, 0, 0.3022]], "relaxed_in": "r²SCAN", "before_relaxation": {"source": "a calculated one from the Alexandria database", "space_group": "Immm", "cell": {"a": 4.234, "b": 4.285, "c": 23.874}, "sites": [["Ca", "2a", 0, 0, 0], ["Ca", "4j", 0.5, 0, 0.1452], ["Pd", "4i", 0, 0, 0.2484], ["Pd", "4j", 0.5, 0, 0.4017], ["Si", "4i", 0, 0, 0.4515], ["Si", "4j", 0.5, 0, 0.3013]]}}, "values": {"formation_energy_eV_per_atom": -0.814, "energy_above_hull_meV_per_atom": 18, "cohesive_energy_eV_per_atom": 4.57, "band_gap_eV": 0.0, "states_at_fermi_level_per_eV_per_atom": 0.4, "unenhanced_sommerfeld_coefficient_mJ_per_K2_per_mol_of_atoms": 0.94, "density_g_per_cm3": 5.15, "volume_Å3_per_atom": 19.3, "magnetic_order": "none", "dimensions_of_bonding": 3, "is_polar": false, "nearest_neighbours_Å": {"Si–Si": 2.31, "Pd–Si": 2.38, "Ca–Si": 3.15, "Ca–Pd": 3.17}, "neighbours": {"Ca1": "4 Pd at 3.18 Å and 8 Si at 3.19 Å", "Ca2": "6 Si (2 at 3.15 and 4 at 3.23 Å) and 8 Pd (4 at 3.17, 2 at 3.24 and 2 at 3.33 Å) [1 more Si at 3.78 Å]", "Pd1": "4 Si (2 at 2.44 and 2 at 2.46 Å), 4 Pd at 2.97 Å and 4 Ca (2 at 3.24 and 2 at 3.33 Å)", "Pd2": "3 Si (1 at 2.38 and 2 at 2.41 Å) and 6 Ca (4 at 3.17 and 2 at 3.18 Å)", "Si1": "1 Si at 2.31 Å, 2 Pd at 2.41 Å and 6 Ca (2 at 3.15 and 4 at 3.19 Å)", "Si2": "5 Pd (1 at 2.38, 2 at 2.44 and 2 at 2.46 Å) and 4 Ca at 3.23 Å [1 more Ca at 3.78 Å]"}, "lowest_mixture_of_other_formulas": [{"formula": "Ca5Pd6Si6", "space_group": "Im-3m", "share_of_atoms": 0.773, "formation_energy_eV_per_atom": -0.836, "structure_is_by_analogy": true}, {"formula": "CaPd2Si2", "space_group": "I4/mmm", "share_of_atoms": 0.227, "formation_energy_eV_per_atom": -0.815, "structure_is_from": "the Materials Project"}], "energy_above_that_mixture_meV_per_atom": 18}, "notes_on_the_results": {"notes": ["The formation energy is relative to fcc Ca, fcc Pd (ferromagnetic in r²SCAN, unlike the real metal; the moments lower it by about 10 meV per atom) and diamond Si.", "The relaxed crystal is itself among the listed phases, one from Alexandria.", "No lower state came from starting with parallel or opposed spins."]}, "run_times": {"relaxation_and_ground_state": ["The learned potential PET-MAD, first guess at the structure, which DFT may not use (11 atoms): 14 s on 4 vCPUs (AMD EPYC).", "r²SCAN single point, 9 runs (11 atoms): from 13 s (144 k-points, light settings) to 32 s (144 k-points, spin-polarised, light settings) on 4 vCPUs (AMD EPYC), summing to 3.2 min.", "r²SCAN single point, 3 runs: from 14 s (22 atoms, 100 k-points, spin-polarised, light settings) to 19 s (11 atoms, 480 k-points) on 16 vCPUs (AMD EPYC), summing to 47 s.", "r²SCAN relaxation, 2 runs (11 atoms, 5 steps): 14 s (200 k-points) and 18 s (480 k-points) on 16 vCPUs (AMD EPYC).", "r²SCAN single point with band energies (11 atoms, 200 k-points, bands at 186 k-points): 13 s on 16 vCPUs (AMD EPYC).", "Together these used 38 vCPU-minutes."]}}